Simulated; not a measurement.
{"formula": "Ir2CuGa2", "space_group": "P4/mbm", "property": "plasma frequency and Fermi velocity", "method": {"name": "r²SCAN", "program": "The DFT code and BoltzTraP2 26.3.1", "known_error": "In our tests on 28 metals, its plasma frequencies missed the measured ones by 13% in the median and were mostly too high, most of all in the magnets Fe and FeSn, at 1.7 and 2.6 times the measured."}, "notes": ["BoltzTraP2 interpolated the bands from 357 irreducible k-points. The sums over the Fermi surface are at 300 K, without spin–orbit coupling. The plasma frequency is Drude's, unscreened. All electrons are taken to have one mean free path λ, which isn't calculated. Correlations that make electrons heavier are left out."], "structure": {"cell": {"a": 7.016, "c": 2.953}, "sites": [["Ir", "4g", 0.148, 0.648, 0], ["Cu", "2a", 0, 0, 0], ["Ga", "4h", 0.3484, 0.8484, 0.5]], "relaxed_in": "r²SCAN", "starting_structure": "a calculated one from the Alexandria database"}, "values": {"plasma_frequency_eV": 4.34, "rms_fermi_velocity_1e5_m_per_s": 6.0, "resistivity_times_mean_free_path_1e-16_ohm_m2": 16.7, "lowest_plasma_frequency_eV": 4.21, "highest_plasma_frequency_eV": 4.4, "resistivity_times_mean_free_path_along_best_axis_1e-16_ohm_m2": 16.5, "resistivity_times_mean_free_path_along_worst_axis_1e-16_ohm_m2": 17.0}, "ground_state": {"method": "r²SCAN", "program": "dft", "energy_above_hull_meV_per_atom": 109, "magnetic_order": "none"}, "notes_on_the_results": {"notes": ["The plasma frequency is 4.40 eV in the ab plane and 4.21 along c, with a root mean square of 4.34. On their own k-mesh, these sums have 0.29 states per eV and atom at the Fermi level.", "The resistivity times λ is 16.5 × 10⁻¹⁶ Ω m² in the ab plane and 17.0 along c, with a harmonic mean of 16.7."]}, "run_times": {"this_property": ["r²SCAN single point with band energies (10 atoms, 288 k-points, bands at 66 k-points): 20 s on 4 vCPUs (AMD EPYC).", "r²SCAN single point with band energies, 4 runs (10 atoms, 288 k-points): from 9 s to 28 s (both of those: bands at 320 k-points) on 16 vCPUs (AMD EPYC), summing to 62 s.", "BoltzTraP2, band interpolation and Boltzmann transport, 3 runs (10 atoms, 7 bands): from 6 s (150 irreducible k-points) to 7 s (357 irreducible k-points) on 4 vCPUs (AMD EPYC), summing to 20 s.", "Together these used 19 vCPU-minutes."]}}